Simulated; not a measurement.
{"material": "amorphous SiO₂/largely crystalline HfO₂ with an oxide layer of 50% La and 50% Nb", "family": "dipole layers between amorphous silica and largely crystalline hafnia", "design": {"dopant": "La", "codopant": "Nb", "share": 50}, "added_cations_1e14_per_cm2": {"La": 3.63, "Nb": 3.63}, "method": "Learned potentials made this structure. NEP89 quenched the two films, and PET-MAD relaxed them, and then, with every mass set to 25 u, melted the middle of the stack at 5000 K, held it at 3200 K for 4.5 ps, cooled it to 1400 K in 9 ps and then to 100 K, and relaxed it. r²SCAN at 500 eV (PAW, Γ point, dipole correction) then relaxed it for up to 12 steps, towards 0.12 eV/Å. Atoms tagged 0 stayed where the potentials put them, and those tagged 2 moved as one body. The undoped stacks' and crystalline oxides' values were calculated beforehand in the DFT code, with the same PAW files. A threshold shift is the vacuum step of a blank, which is the same stack with a layer of HfO₂, less this stack's.", "check_against_measurements": "This method missed its check: for six elements, differences between mean shifts were 0.32 V off, where 0.25 was allowed and predicting no change gives 0.44. That supports a large change's direction, and not its size. The other quantities are unchecked. No measured shift was compared for Nb.", "limits": "There is no silicon channel, gate metal or fixed charge, and the layer was put at the interface by hand. The potentials have no explicit long-range electrostatics. PET-MAD's energies favour large dipoles more than r²SCAN's do, so it probably exaggerates differences between layers. The slab's free faces can set its gap. The melt's height is fixed by an assumed volume for each oxide, which the added thickness mostly repeats.", "note": "This is one small glass. Its step scatters from glass to glass by 0.6 to 1.2 V, depending on the layer, so only the mean of many is a prediction. A state's shares are as the DFT code divides it among the atoms, and another division would give other shares.", "zero_of_the_shifts": "The blank only adds HfO₂ to HfO₂, which should shift nothing, yet its vacuum step lies 0.26 ± 0.05 V from that of the stack with no layer, for an unknown cause. So the zero of these shifts is unsure by about that much, and those from the blank were mostly more negative than the measured ones.", "threshold_shift_of_all_cells_V": {"mean": -0.347, "standard_error": 0.067, "cells": 127, "mean_from_the_stack_with_no_layer": -0.077}, "r2SCAN": {"vacuum_step_hafnia_less_silica_eV": -0.666, "slab_gap_eV": 3.248, "highest_filled_state_shares": {"O": 0.94, "Si": 0.0, "Hf": 0.04, "Nb": 0.01, "La": 0.01}, "lowest_empty_state_shares": {"O": 0.32, "Si": 0.0, "Hf": 0.06, "Nb": 0.61, "La": 0.01}, "threshold_shift_V": -0.341, "largest_force_left_eV_per_angstrom": 0.087, "dopants": {"La": {"effective_coordination_number": 5.67, "oxygen_bond_angstrom": 2.415, "share_of_its_oxygens_on_Si": 0.17, "share_of_its_oxygens_on_Hf": 0.7}, "Nb": {"effective_coordination_number": 4.7, "oxygen_bond_angstrom": 1.924, "share_of_its_oxygens_on_Si": 0.0, "share_of_its_oxygens_on_Hf": 0.68}}, "Si_O_Si_bridges": 45, "oxygens_on_one_Si": 6, "O_O_bonds": 0}, "structure_from_the_learned_potentials": {"cell_angstrom": [10.5, 10.5, 30.0], "elements": "O Si O Si O O O O O O Si O Si O O O O Si O Si O O O Si O O Si O O O O Si Si Si O O Si O Si O O O O O O O Si Si Si O Si O Si Si O Si O O O O Si O Si Si O O O O O O Si O O Hf O O Hf Hf Hf Hf O Hf O O Hf O Hf Hf Hf Hf O Hf O O O Hf O O Hf Hf O O O O O O O O O O O Hf Hf O O O O O Hf O Hf Hf O Hf Hf O O O Hf O O O O O O O Hf O O O O O O O O O O Nb O La O O O Nb O O Nb O La La O Nb O O O O La O", "tags": "011100111010010010100100011001100000111000110001110100000111101111111011211212222112122221111221122112222122121211212221211211122221121111121211111111111111111111111111", "positions_angstrom": [[3.092, 1.121, 7.764], [0.389, 8.505, 11.751], [5.448, 5.979, 9.755], [5.901, 9.05, 11.019], [2.183, 6.984, 5.973], [3.866, 6.94, 8.013], [1.739, 2.223, 9.759], [10.309, 8.106, 10.26], [2.893, 0.76, 11.704], [9.058, 6.115, 8.682], [2.863, 9.818, 10.905], [5.565, 9.463, 7.606], [1.804, 0.98, 8.729], [10.332, 5.639, 10.743], [3.583, 2.873, 5.95], [0.832, 9.074, 6.611], [8.784, 3.645, 10.712], [8.568, 6.41, 7.172], [2.024, 10.114, 9.554], [7.041, 9.083, 8.167], [3.903, 4.361, 8.247], [0.059, 7.46, 12.893], [1.005, 6.893, 8.284], [4.42, 4.039, 6.733], [9.868, 6.897, 6.282], [5.848, 7.646, 11.84], [6.938, 1.229, 12.166], [9.535, 0.22, 5.603], [8.294, 2.97, 8.232], [9.369, 1.249, 10.16], [4.385, 9.397, 10.591], [8.001, 0.454, 6.136], [0.483, 0.132, 6.338], [3.167, 1.306, 6.159], [6.786, 10.088, 5.398], [8.024, 4.979, 6.549], [8.981, 5.025, 11.488], [4.89, 5.185, 12.137], [5.345, 1.836, 14.965], [7.524, 7.674, 7.413], [7.779, 2.079, 5.957], [0.487, 0.898, 7.785], [6.921, 8.934, 9.763], [6.092, 1.786, 13.44], [7.997, 10.326, 7.665], [5.934, 3.531, 6.939], [3.774, 6.914, 6.369], [8.279, 2.438, 9.813], [2.058, 2.11, 11.332], [2.032, 8.67, 11.655], [7.532, 3.424, 6.881], [2.762, 9.228, 17.122], [3.947, 5.738, 9.12], [5.308, 9.598, 6.008], [4.627, 8.132, 5.657], [0.841, 7.464, 6.76], [4.285, 0.281, 5.591], [6.902, 1.911, 10.641], [6.475, 10.18, 12.022], [10.259, 9.991, 11.987], [9.826, 0.996, 11.716], [4.343, 5.45, 5.905], [10.364, 6.687, 9.481], [5.961, 6.101, 11.291], [7.529, 5.766, 11.376], [7.467, 2.883, 19.03], [2.917, 3.35, 11.857], [2.951, 5.6, 10.386], [8.52, 1.409, 12.627], [1.712, 0.873, 5.526], [3.281, 4.951, 11.871], [8.476, 4.508, 16.776], [3.746, 3.167, 22.595], [6.71, 8.583, 18.849], [5.172, 10.11, 18.562], [8.946, 8.413, 24.55], [1.584, 4.747, 19.101], [10.243, 3.162, 24.178], [2.332, 8.415, 23.077], [4.995, 3.163, 24.18], [6.467, 10.163, 22.788], [0.577, 5.688, 13.851], [1.898, 1.52, 17.233], [8.996, 6.662, 22.592], [9.142, 10.263, 20.485], [8.946, 1.415, 24.55], [10.243, 6.662, 24.178], [10.244, 10.162, 24.179], [7.58, 1.413, 23.074], [8.904, 3.04, 20.419], [2.445, 2.829, 19.768], [4.415, 2.964, 20.105], [5.061, 4.868, 20.213], [8.995, 10.161, 22.593], [3.697, 8.416, 24.553], [3.702, 0.522, 17.459], [7.264, 6.601, 15.481], [3.697, 4.919, 24.554], [2.331, 4.916, 23.078], [4.023, 6.516, 20.558], [0.615, 1.969, 12.127], [0.887, 4.913, 24.6], [3.697, 1.416, 24.552], [8.947, 4.914, 24.551], [1.218, 6.665, 22.789], [2.721, 8.422, 20.94], [8.997, 3.163, 22.592], [6.14, 8.412, 24.598], [0.159, 6.161, 19.327], [6.468, 3.162, 22.789], [8.105, 9.66, 14.56], [4.994, 10.162, 24.179], [3.953, 6.046, 17.051], [7.771, 8.427, 20.828], [6.139, 1.412, 24.601], [5.554, 4.855, 17.009], [1.218, 3.163, 22.791], [1.218, 10.165, 22.79], [7.581, 4.913, 23.074], [4.891, 1.261, 20.905], [2.33, 1.414, 23.078], [9.05, 6.771, 20.428], [10.228, 8.505, 20.557], [7.58, 8.413, 23.075], [4.181, 9.932, 20.521], [0.044, 3.272, 18.957], [5.229, 8.183, 20.299], [3.746, 10.164, 22.594], [4.994, 6.662, 24.178], [6.467, 6.662, 22.787], [3.746, 6.666, 22.594], [4.772, 2.151, 18.264], [5.574, 7.392, 17.534], [0.889, 8.413, 24.602], [4.909, 0.372, 15.727], [7.931, 1.42, 21.088], [6.826, 1.441, 17.951], [2.423, 5.184, 20.92], [8.28, 4.912, 20.913], [0.889, 1.412, 24.602], [9.323, 4.839, 13.044], [6.139, 4.912, 24.6], [3.027, 6.668, 18.79], [2.631, 0.205, 19.398], [7.662, 10.407, 19.131], [7.888, 6.822, 18.708], [7.542, 9.169, 16.979], [1.028, 1.537, 19.017], [6.509, 2.338, 15.965], [1.771, 1.973, 14.76], [0.162, 8.998, 16.389], [2.341, 5.567, 12.986], [3.624, 7.302, 15.52], [9.147, 10.117, 15.971], [10.449, 1.462, 20.705], [0.511, 3.844, 14.783], [7.196, 5.76, 17.087], [10.147, 0.997, 15.019], [1.278, 8.413, 18.937], [8.786, 2.97, 15.079], [3.964, 2.604, 14.848], [1.946, 8.451, 15.542], [1.019, 6.76, 15.411], [8.547, 1.225, 16.91], [2.535, 4.643, 17.388], [2.108, 9.765, 14.358], [6.115, 8.575, 15.302], [10.468, 10.489, 18.742]]}, "structure_after_r2SCAN": {"cell_angstrom": [10.5, 10.5, 30.0], "elements": "O Si O Si O O O O O O Si O Si O O O O Si O Si O O O Si O O Si O O O O Si Si Si O O Si O Si O O O O O O O Si Si Si O Si O Si Si O Si O O O O Si O Si Si O O O O O O Si O O Hf O O Hf Hf Hf Hf O Hf O O Hf O Hf Hf Hf Hf O Hf O O O Hf O O Hf Hf O O O O O O O O O O O Hf Hf O O O O O Hf O Hf Hf O Hf Hf O O O Hf O O O O O O O Hf O O O O O O O O O O Nb O La O O O Nb O O Nb O La La O Nb O O O O La O", "tags": "011100111010010010100100011001100000111000110001110100000111101111111011211212222112122221111221122112222122121211212221211211122221121111121211111111111111111111111111", "positions_angstrom": [[3.092, 1.121, 7.764], [0.392, 8.595, 11.678], [5.457, 5.996, 9.746], [5.928, 9.114, 11.026], [2.183, 6.984, 5.973], [3.866, 6.94, 8.013], [1.784, 2.274, 9.702], [10.299, 8.162, 10.199], [2.93, 0.846, 11.636], [9.058, 6.115, 8.682], [2.885, 9.873, 10.909], [5.565, 9.463, 7.606], [1.804, 0.98, 8.729], [10.375, 5.679, 10.718], [3.583, 2.873, 5.95], [0.832, 9.074, 6.611], [8.768, 3.722, 10.72], [8.568, 6.41, 7.172], [2.034, 10.126, 9.551], [7.041, 9.083, 8.167], [3.903, 4.361, 8.247], [-0.006, 7.575, 12.815], [1.005, 6.893, 8.284], [4.42, 4.039, 6.733], [9.868, 6.897, 6.282], [5.877, 7.704, 11.82], [7.006, 1.307, 12.084], [9.535, 0.22, 5.603], [8.294, 2.97, 8.232], [9.465, 1.354, 10.117], [4.414, 9.466, 10.603], [8.001, 0.454, 6.136], [0.483, 0.132, 6.338], [3.167, 1.306, 6.159], [6.786, 10.088, 5.398], [8.024, 4.979, 6.549], [9.027, 5.102, 11.491], [4.938, 5.245, 12.132], [5.564, 2.15, 14.814], [7.524, 7.674, 7.413], [7.779, 2.079, 5.957], [0.487, 0.898, 7.785], [6.935, 8.974, 9.762], [6.152, 1.995, 13.256], [7.997, 10.326, 7.665], [5.934, 3.531, 6.939], [3.774, 6.914, 6.369], [8.331, 2.496, 9.803], [2.102, 2.198, 11.275], [2.044, 8.711, 11.631], [7.532, 3.424, 6.881], [3.11, 9.691, 16.922], [3.947, 5.738, 9.12], [5.308, 9.598, 6.008], [4.627, 8.132, 5.657], [0.841, 7.464, 6.76], [4.285, 0.281, 5.591], [6.95, 1.915, 10.543], [6.522, 10.243, 12.033], [10.338, 10.102, 11.902], [9.9, 1.107, 11.679], [4.343, 5.45, 5.905], [10.361, 6.719, 9.468], [5.999, 6.158, 11.274], [7.57, 5.845, 11.382], [7.88, 3.322, 18.81], [2.95, 3.424, 11.864], [2.959, 5.627, 10.38], [8.575, 1.512, 12.545], [1.712, 0.873, 5.526], [3.333, 5.026, 11.872], [8.83, 4.922, 16.577], [4.214, 3.661, 22.385], [7.107, 9.022, 18.666], [5.542, 10.553, 18.37], [9.414, 8.907, 24.339], [2.009, 5.233, 18.914], [10.711, 3.656, 23.968], [2.8, 8.908, 22.867], [5.463, 3.656, 23.969], [6.935, 10.656, 22.577], [0.701, 5.957, 13.87], [2.241, 1.961, 17.071], [9.463, 7.156, 22.382], [9.557, 10.728, 20.278], [9.414, 1.909, 24.339], [10.711, 7.156, 23.967], [10.712, 10.655, 23.968], [8.048, 1.906, 22.864], [9.321, 3.533, 20.192], [2.881, 3.316, 19.572], [4.848, 3.455, 19.904], [5.497, 5.369, 19.944], [9.463, 10.655, 22.382], [4.165, 8.909, 24.343], [4.053, 0.987, 17.296], [7.721, 7.082, 15.297], [4.165, 5.413, 24.344], [2.799, 5.41, 22.868], [4.453, 7.002, 20.341], [0.664, 2.104, 12.065], [1.355, 5.407, 24.39], [4.165, 1.91, 24.342], [9.415, 5.408, 24.34], [1.686, 7.158, 22.579], [3.17, 8.905, 20.738], [9.465, 3.657, 22.381], [6.608, 8.906, 24.388], [0.589, 6.652, 19.135], [6.936, 3.656, 22.579], [8.441, 9.968, 14.372], [5.462, 10.656, 23.969], [4.364, 6.478, 16.845], [8.205, 8.895, 20.623], [6.607, 1.906, 24.39], [5.955, 5.297, 16.705], [1.686, 3.657, 22.58], [1.686, 10.658, 22.579], [8.049, 5.406, 22.864], [5.348, 1.748, 20.678], [2.798, 1.908, 22.868], [9.477, 7.246, 20.213], [10.647, 8.978, 20.392], [8.048, 8.907, 22.864], [4.622, 10.416, 20.32], [0.468, 3.764, 18.807], [5.667, 8.658, 20.136], [4.214, 10.658, 22.384], [5.462, 7.156, 23.968], [6.935, 7.156, 22.577], [4.214, 7.159, 22.384], [5.156, 2.599, 18.066], [5.965, 7.811, 17.356], [1.357, 8.907, 24.392], [5.162, 0.69, 15.54], [8.386, 1.906, 20.874], [7.204, 1.849, 17.787], [2.87, 5.662, 20.724], [8.708, 5.392, 20.701], [1.357, 1.906, 24.392], [9.422, 4.958, 13.034], [6.607, 5.405, 24.39], [3.442, 7.139, 18.584], [3.026, 0.686, 19.244], [8.033, 10.85, 18.968], [8.319, 7.3, 18.484], [7.844, 9.658, 16.8], [1.444, 2.008, 18.89], [6.786, 2.638, 15.748], [2.022, 2.297, 14.621], [0.505, 9.392, 16.232], [2.41, 5.712, 12.95], [4.01, 7.746, 15.322], [9.46, 10.461, 15.791], [10.903, 1.935, 20.548], [0.722, 4.144, 14.766], [7.598, 6.209, 16.881], [10.404, 1.318, 14.776], [1.702, 8.892, 18.783], [9.014, 3.269, 14.913], [4.206, 2.967, 14.789], [2.289, 8.843, 15.382], [1.371, 7.137, 15.272], [8.893, 1.608, 16.721], [2.953, 5.097, 17.213], [2.385, 10.108, 14.153], [6.419, 8.969, 15.1], [10.85, 10.971, 18.569]]}, "run_times": ["melt and quench of 2 cells with the learned potential PET-MAD, 64 runs (168 atoms): 2,417 to 5,120 s each on 4 vCPUs (AMD EPYC, Intel Xeon).", "r²SCAN relaxation, 127 runs (168 atoms): 125 to 1,059 s each on 16 vCPUs (AMD EPYC, Intel Xeon).", "HSE06 single point, 4 runs (168 atoms): 414 to 1,059 s each on 16 vCPUs (AMD EPYC, Intel Xeon)."]}